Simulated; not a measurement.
{"formula": "K3MgV2F9", "space_group": "P-3m1", "property": "magnetic ground state among collinear orders", "method": {"name": "r²SCAN+U (U = 1 eV on V)", "program": "dft", "known_error": "On oxides and halides with a U in our tests, it told rightly whether a magnet has a net moment or is an antiferromagnet in 158 of 184, missed measured ordered moments by 0.3 μB on average, and gave an order to 10 of 11 that really have none. Its competing phases and elements may have used any of our builds. Put on one zero, their energies agreed within 0.13 meV per atom in nine of ten, but about one magnetic run in fifty ended in another state."}, "notes": ["The moments are spins alone, and a site's is that within a sphere whose radius is about 0.4 of its atom's shortest bond.", "In our tests on five chlorides and bromides, the gap in r²SCAN with a U was up to 1.5 eV too narrow. We have tested no fluoride, whose gap may be several eV too narrow."], "caution": "Some of these results are doubtful; see the notes after them.", "values": {"magnetic_order": "antiferromagnetic", "kind_of_order_is_decided_in_this_method": true, "net_moment_μB_per_formula_unit": 0.0, "site_moments_μB": {"V": [2.26, -2.26]}, "list_of_orders": [{"order": "the ground state's order (spins opposed in all of the V–V pairs at 4.13 Å and all at 5.70 Å)", "energy_meV_per_magnetic_atom": -18.1}, {"order": "spins opposed in all of the V–V pairs at 4.13 Å and none at 5.70 Å", "energy_meV_per_magnetic_atom": -18.1}, {"order": "spins opposed in 2/3 of the V–V pairs at 4.13 Å and 2/3 at 5.70 Å", "energy_meV_per_magnetic_atom": -12.1}, {"order": "spins opposed in 2/3 of the V–V pairs at 4.13 Å and 1/3 at 5.70 Å", "energy_meV_per_magnetic_atom": -12.1}, {"order": "parallel spins", "energy_meV_per_magnetic_atom": 0}]}, "structure": {"cell": {"a": 5.769, "c": 7.077}, "sites": [["K", "1a", 0, 0, 0], ["K", "2d", "1/3", "2/3", 0.332], ["Mg", "1b", 0, 0, 0.5], ["V", "2d", "1/3", "2/3", 0.8269], ["F", "3e", 0.5, 0, 0], ["F", "6i", 0.1622, 0.8378, 0.6607]], "relaxed_in": "r²SCAN+U (U = 1 eV on V)", "starting_structure": "a calculated one from the Alexandria database"}, "ground_state": {"method": "r²SCAN+U", "program": "dft", "energy_above_hull_meV_per_atom": 0}, "notes_on_the_results": {"notes": ["By their coarse meshes of k-points, the list's energies can be several meV off.", "Spins are opposed in all of the V–V pairs at 4.13 Å and in all at 5.70 Å. The spins form alternating (001) layers, 2.5 to 4.6 Å apart. The pairs that F bridges at over 140° are V–F–V at 4.13 Å (180°), all opposed.", "This is the lowest state found from nine collinear starts. The list's distances and energies, per V, are from rougher runs with fewer k-points, on the structure relaxed from parallel spins. With the full k-points, and relaxed only where that promised a gain, this state lies 18.1 meV per V below parallel spins. Relaxing this order promised next to no gain, so its structure is the one to which the parallel start relaxed. The list leaves out further states, from −6.1 up."]}}